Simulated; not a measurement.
{"formula": "Sr2Zn3In5", "space_group": "P-4m2", "property": "electric field gradients and quadrupole couplings", "method": {"name": "r²SCAN", "program": "dft", "known_error": "In our tests on 74 crystals, 83 quadrupole couplings of various elements lay typically 10% from the measured ones, and within 25% four times in five, though small ones can be far off."}, "notes": ["The gradients are for atoms at rest. Vzz is the tensor's principal value of largest size. A coupling is the size of eQVzz/h, for the isotope's tabulated quadrupole moment Q (Stone, IAEA, INDC(NDS)-0833, 2021). A site's number counts its element's sites in the structure's order.", "Spin–orbit coupling is left out, which can move the gradients at and beside In. In our tests it moved some heavy elements' by next to nothing, and Bi's in Bi₂Se₃ by over half."], "caution": "Some of these results are doubtful; see the notes after them.", "values": {"sites": {"Sr": {"Vzz_1e21_V_per_m2": 2.53, "asymmetry": 0.32, "isotope": "87Sr", "quadrupole_coupling_size_MHz": 18.6, "highest_NQR_line_MHz": 3.08}, "Zn1": {"Vzz_1e21_V_per_m2": -2.23, "asymmetry": 0.0, "isotope": "67Zn", "quadrupole_coupling_size_MHz": 6.57, "highest_NQR_line_MHz": 1.97}, "Zn2": {"Vzz_1e21_V_per_m2": 0.83, "asymmetry": 0.99, "isotope": "67Zn", "quadrupole_coupling_size_MHz": 2.44, "highest_NQR_line_MHz": 0.646}, "In1": {"Vzz_1e21_V_per_m2": -8.3, "asymmetry": 0.0, "Vzz_axis": "along c", "isotope": "115In", "quadrupole_coupling_size_MHz": 155, "highest_NQR_line_MHz": 25.8}, "In2": {"Vzz_1e21_V_per_m2": -7.08, "asymmetry": 0.0, "Vzz_axis": "along c", "isotope": "115In", "quadrupole_coupling_size_MHz": 132, "highest_NQR_line_MHz": 22.0}, "In3": {"Vzz_1e21_V_per_m2": -6.38, "asymmetry": 0.0, "Vzz_axis": "along c", "isotope": "115In", "quadrupole_coupling_size_MHz": 119, "highest_NQR_line_MHz": 19.9}, "In4": {"Vzz_1e21_V_per_m2": -5.97, "asymmetry": 0.15, "Vzz_axis": "along c (towards a neighbouring Zn)", "isotope": "115In", "quadrupole_coupling_size_MHz": 111, "highest_NQR_line_MHz": 18.5}}}, "structure": {"cell": {"a": 4.577, "c": 11.961}, "sites": [["Sr", "2g", 0, 0.5, 0.2287], ["Zn", "1a", 0, 0, 0], ["Zn", "2g", 0, 0.5, 0.8807], ["In", "1b", 0.5, 0.5, 0], ["In", "1c", 0.5, 0.5, 0.5], ["In", "1d", 0, 0, 0.5], ["In", "2g", 0, 0.5, 0.6592]], "relaxed_in": "r²SCAN", "starting_structure": "a calculated one from the Alexandria database"}, "ground_state": {"method": "r²SCAN", "program": "dft", "energy_above_hull_meV_per_atom": 52, "magnetic_order": "none"}, "notes_on_the_results": {"notes": ["By Löwdin's projections, In1's p orbital along the axis of Vzz holds 1.04 electrons, and the two across it 1.01 each on average; In2's p orbital along the axis of Vzz holds 0.75 electrons, and the two across it 0.61 each on average; In3's p orbital along the axis of Vzz holds 0.74 electrons, and the two across it 0.61 each on average. These counts move charge from anions to cations, so they compare only between sites with like neighbours, and to about 0.03 electron. In our tests an imbalance of under 0.2 electron followed the gradient poorly.", "At Sr, Zn1 and Zn2, a coarser mesh of k-points may change the gradient by up to a quarter, or by 0.04 × 10²¹ V/m² where it is small.", "Where the asymmetry is near 1, Vzz's sign and axis say little.", "The remaining notes are on the crystal's structure and ground state.", "Another structure of this formula, one from Alexandria in space group Ibam, lies 29 meV per atom below the crystal."]}, "run_times": {"this_property": ["r²SCAN single point with electric field gradients, 2 runs (10 atoms): 12 s (768 k-points) and 26 s (1,620 k-points) on 16 vCPUs (AMD EPYC).", "r²SCAN single point (10 atoms, 384 k-points): 35 s on 4 vCPUs (AMD EPYC).", "Together these used 12 vCPU-minutes."]}}